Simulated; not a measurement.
{"formula": "DyCu3Fe4O12", "space_group": "Im-3", "property": "lattice thermal conductivity", "of": {"temperature_K": 600}, "method": {"name": "the phonons' Boltzmann equation with three-phonon, four-phonon and isotope scattering but none by spins, and wave-like tunnelling between branches, on forces from r²SCAN+U", "program": "Our DFT code, phono3py 4.13 and FourPhonon 1.3, with our own scripts for the force constants and the isotopes' scattering", "known_error": "In our test of r²SCAN near 300 K on 7 crystals with such strongly damped phonons, it was typically a factor of 1.4 from the measured value, and mostly too low. None of those was a metal or a magnet, or held hydrogen. Our tests used an earlier version of our scripts."}, "notes": ["The conductivity is a mean over directions, for the perfect lattice as it is at 0 K, whether or not that survives to this temperature.", "The force constants were fitted to the forces in 26 randomly displaced supercells, with Born charges found by perturbation theory in our DFT code with PBEsol+U, on the crystal as relaxed in that, with a U of 3.5 eV on Fe.", "The forces are those of the antiferromagnetic state that was calculated, at 0 K. Heat that the spins carry is left out, and so is their scattering of phonons. That scattering would lower the lattice's part, above all where the spins are disordered. In our test at 300 K, MnF₂, MnO and MnTe, and NiO and Fe₂O₃ with a U, came out at 0.7 to 1.4 times their measured conductivities, but Cr₂O₃ at 3.4 times.", "The strongest bonds set the cubic forces' share, which says little of a loosely held atom.", "The carriers' medians are weighted by the heat that each mode carries, and that of the free path needn't be the product of the other two. These medians follow whichever modes still carry the heat, so more scattering can raise them.", "Branches are counted from the lowest at each wavevector.", "The phonons' mesh has 343 wavevectors, and a listed mode's share of the heat is that of all its equivalent wavevectors together. The modes nearest Γ also stand for the longer waves that the mesh misses, so their shares, and those of the lowest frequencies, depend on the mesh. The four-phonon rates are sampled at random, so the lifetime and share of a mode that is scattered mostly that way can be far off.", "Tunnelling between branches is in the conductivity, and is left out of the shares of the heat and of the medians.", "The 4f levels of Dy, which scatter phonons and hold heat in a real crystal, are left out.", "The heat capacity and the diffusivity too are the vibrations' alone.", "Wavevectors q are in the reciprocal axes of the conventional cell.", "Our tests of these vibrations against measurement had no crystal with a partly filled 4f shell in the core.", "The remaining notes are on the crystal's structure and ground state.", "The measured crystal that matches it was made under high pressure, and may be only metastable at normal pressure.", "Dy is calculated as trivalent, with its 4f electrons held in the core, so their moment and levels are left out. Its PAW file is pslibrary's, regenerated with an added f projector that was set by agreement with VASP.", "r²SCAN binds monovalent Cu in oxides too weakly against divalent Cu and the metal, by about 0.1 eV for each Cu atom in our test against measurement. So it makes Cu₂O unstable against CuO and Cu, though the real one is stable.", "In our tests on oxides, the gap in r²SCAN with a U missed measured ones by 0.5 eV on average, and was about as often too wide as too narrow.", "r²SCAN+U can choose the wrong magnetic order, or give one to a crystal that really has none."], "caution": "Some of these results are doubtful; see the notes after them.", "values": {"conductivity_W_per_m_K": 2.0, "isotopically_pure_conductivity_W_per_m_K": 2.0, "conductivity_in_100_nm_grains_W_per_m_K": 1.8, "frequency_below_which_heat_is_carried_in_100_nm_grains_cm-1": {"50%": 131, "90%": 528}, "percent_of_heat_by_the_lowest_three_branches_in_100_nm_grains": 34, "lattice_thermal_diffusivity_mm2_per_s": 0.51, "isochoric_heat_capacity_MJ_per_m3_K": 3.86, "heat_carriers": {"median_free_path_nm": 1.8, "median_speed_km_per_s": 2.9, "median_lifetime_ps": 0.62, "percent_of_heat_capacity_that_carries_half_the_heat": 1.4}, "frequency_below_which_heat_is_carried_cm-1": {"50%": 113, "90%": 512}, "percent_of_heat_by_frequency_cm-1": {"0 to 100": 44, "100 to 200": 24, "200 to 300": 14, "300 to 400": 3, "400 to 500": 3, "500 to 600": 9, "over 600": 2}, "percent_of_heat_by_branch": {"1": 7, "2": 31, "3": 5, "4": 4, "5": 5, "6": 8, "7 to 60": 40}, "modes_that_carry_the_most_heat": [{"branch": 2, "at": "q = (1/7, 1/7, 0)", "equivalent_wavevectors": 12, "frequency_cm-1": 36, "speed_km_per_s": 3.8, "lifetime_ps": 17, "percent_of_heat": 26.3}, {"branch": 6, "at": "q = (2/7, 1/7, 1/7)", "equivalent_wavevectors": 24, "frequency_cm-1": 121, "speed_km_per_s": 6.3, "lifetime_ps": 0.61, "percent_of_heat": 4.0}, {"branch": 3, "at": "q = (1/7, 1/7, 0)", "equivalent_wavevectors": 12, "frequency_cm-1": 62, "speed_km_per_s": 4.8, "lifetime_ps": 1.4, "percent_of_heat": 3.5}, {"branch": 1, "at": "q = (1/7, 1/7, 0)", "equivalent_wavevectors": 12, "frequency_cm-1": 33, "speed_km_per_s": 3.0, "lifetime_ps": 3.4, "percent_of_heat": 3.5}, {"branch": 2, "at": "q = (2/7, 0, 0)", "equivalent_wavevectors": 6, "frequency_cm-1": 50, "speed_km_per_s": 3.4, "lifetime_ps": 4.8, "percent_of_heat": 2.5}, {"branch": 1, "at": "q = (2/7, 0, 0)", "equivalent_wavevectors": 6, "frequency_cm-1": 50, "speed_km_per_s": 3.3, "lifetime_ps": 3.1, "percent_of_heat": 1.6}, {"branch": 2, "at": "q = (2/7, 1/7, 1/7)", "equivalent_wavevectors": 24, "frequency_cm-1": 56, "speed_km_per_s": 2.5, "lifetime_ps": 1.2, "percent_of_heat": 1.2}, {"branch": 15, "at": "q = (3/7, 3/7, 2/7)", "equivalent_wavevectors": 24, "frequency_cm-1": 206, "speed_km_per_s": 3.5, "lifetime_ps": 0.65, "percent_of_heat": 1.1}], "heat_capacity_weighted_anharmonic_linewidth_percent_of_frequency": 6.7, "cubic_forces_at_classical_thermal_displacements_percent_of_harmonic": 20, "four_phonon_percent_of_heat_carrying_phonons_scattering": 16, "tunnelling_percent_of_conductivity": 40}, "structure": {"cell": {"a": 7.361}, "sites": [["Dy", "2a", 0, 0, 0], ["Cu", "6b", 0, 0.5, 0.5], ["Fe", "8c", 0.25, 0.25, 0.25], ["O", "24g", 0, 0.1646, 0.3082]], "relaxed_in": "r²SCAN+U (U = 2.5 eV on Fe)", "starting_structure": "a measured one from the Crystallography Open Database"}, "ground_state": {"method": "r²SCAN+U", "program": "our DFT code", "energy_above_hull_meV_per_atom": 24, "magnetic_order_without_4f_moments": "antiferromagnetic"}, "notes_on_the_results": {"notes": ["The isotopes' scattering is by Tamura's formula, with each atom's density of modes from our own sum over 16,666 wavevectors, in place of phono3py's widths. The Boltzmann equation's time includes two further solutions that were made as checks.", "The conductivity may not be converged, since in the relaxation-time approximation it changes by 16% between a coarser mesh of phonons and this one.", "The conductivity would be 14% higher without four-phonon scattering, and 1% higher in the relaxation-time approximation.", "Our own correction for the longest sound waves, which phono3py's mesh samples poorly, gives 9% of the conductivity.", "The grains' walls are taken to scatter every phonon. The conductivity in grains includes 0.78 W/(m K) of tunnelling, which was calculated again with the walls' scattering added to the modes' widths.", "Tunnelling isn't calculated again for the mean values without four-phonon scattering and with one isotope of each element, but is held at 0.78 W/(m K).", "By the fitted force constants, the lowest optical mode at Γ is 60 cm⁻¹, with 67% of its kinetic energy on Dy, 13% on Fe, 11% on O and 10% on Cu; and the lowest mode of the waves that double the cell, at N, is 57 cm⁻¹, moving the atoms mostly across the wavevector, with 89% of its kinetic energy on Dy. A mode can be low because its atoms are heavy, so these shares needn't show which atom is held most loosely.", "At 600 K its phonons are strongly damped. Heat then also shifts their frequencies, which is left out, and can change the value by a third or more.", "A separate calculation of its harmonic spectrum, by frozen waves, found no imaginary mode at its own wavevectors."]}, "run_times": {"this_property": ["Drawing of randomly displaced supercells: 3 s on 4 vCPUs (AMD EPYC).", "Our DFT code, r²SCAN+U single point, 30 runs (spin-polarised): from 65 s (120 atoms, 2×2×2 k-mesh) to 7.1 min (200 atoms, 12 k-points) on 16 vCPUs, summing to 65 min.", "Our DFT code, PBEsol+U single point (40 atoms, 3×3×3 k-mesh, spin-polarised): 20 s on 4 vCPUs (AMD EPYC).", "Our DFT code, PBEsol+U single point, 2 runs (40 atoms, spin-polarised): 14 s (5×5×5 k-mesh) and 24 s (128 k-points) on 16 vCPUs (AMD EPYC).", "Our DFT code, PBEsol+U relaxation (40 atoms, 54 k-points, spin-polarised, 6 steps): 58 s on 16 vCPUs (AMD EPYC).", "Our DFT code, PBEsol+U single point with band energies, 2 runs (40 atoms, 5×5×5 k-mesh, spin-polarised): 22 s (bands at 9 k-points) and 32 s (bands at 37 k-points) on 16 vCPUs (AMD EPYC).", "Our DFT code, PBEsol+U DFPT permittivity and Born charges with their ground state (40 atoms, 5×5×5 k-mesh, 8×8×8 k-mesh for the field's response in a reduced basis, spin-polarised): 9.4 min on 32 vCPUs (AMD EPYC).", "phono3py and FourPhonon, phonon Boltzmann transport with three-phonon scattering and randomly sampled four-phonon processes, after a fit of force constants to given forces (20 atoms, 343 three-phonon q-points): 2.8 min on 16 vCPUs (AMD EPYC).", "Together these used 24 vCPU-hours."]}}